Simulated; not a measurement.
{"formula": "MoAl5", "space_group": "P6_322", "property": "phonon spectrum", "method": {"name": "harmonic phonons by finite displacements in r²SCAN", "program": "The DFT code for the forces and phonopy 4.13 for the interpolation, with our own scripts for the force constants and sums", "known_error": "In our tests on crystals that r²SCAN makes metals without moments, the entropy at 298 K was typically 2% from the measured one and at worst 13% too low (13 crystals), the highest optical frequency at Γ, without any longitudinal shift, typically 4% and at worst 14% (14), and the zone's boundary wasn't tested."}, "notes": ["The force constants are from frozen waves at 4 distinct wavevectors, on a superlattice that is at least 9 Å across.", "The electrons are smeared by 0.15 eV, which weakens any anomaly that comes from the Fermi surface.", "On a superlattice under 10 Å across the displacements may be off by 5% or more, since it has few of the long waves on which they rest.", "The sums over the modes are given whether or not the crystal survives to each temperature, and leave out anharmonicity, thermal expansion and the electrons' part.", "The k-points can move a metal's low modes far: in our tests a denser mesh raised one by half in one metal, and made a large imaginary one real in another.", "An instability that the Fermi surface causes between the calculated wavevectors could be missed, as could a weak one to a uniform strain.", "The Debye temperature is that of a Debye spectrum with the same mean frequency, and can lie far from the usual one, which rests on the sound waves.", "The dispersion's lines are in the reciprocal axes of the conventional cell, and run from Γ up to the wave that doubles the primitive cell. A point with * is interpolated, which is least sure for the lowest branches, and can make a real mode imaginary. On a superlattice under 10 Å across, a low mode with * can be off by half or more, as one was in our test of HfVGe."], "structure": {"cell": {"a": 4.873, "c": 8.83}, "sites": [["Mo", "2c", "1/3", "2/3", 0.25], ["Al", "2b", 0, 0, 0.25], ["Al", "2d", "1/3", "2/3", 0.75], ["Al", "6g", 0.6629, 0, 0]], "relaxed_in": "r²SCAN", "starting_structure": "a measured one from the Crystallography Open Database"}, "values": {"has_imaginary_modes": false, "highest_frequency_cm-1": 420, "optical_frequencies_at_gamma_cm-1": [153, 153, 157, 157, 179, 179, 191, 202, 213, 225, 225, 231, 231, 252, 252, 258, 266, 266, 309, 313, 319, 330, 332, 332, 340, 340, 356, 361, 361, 365, 365, 368, 420], "frequencies_at_zone_boundary_cm-1": {"A": [92, 92, 92, 92, 147, 147, 180, 180, 180, 180, 219, 219, 228, 228, 229, 229, 247, 247, 252, 252, 300, 300, 316, 316, 331, 331, 336, 336, 353, 353, 355, 355, 377, 377, 394, 394], "M": [150, 155, 156, 169, 174, 175, 193, 194, 194, 200, 203, 208, 213, 218, 232, 236, 236, 242, 262, 267, 269, 290, 291, 298, 309, 314, 319, 335, 346, 356, 361, 371, 375, 380, 391, 404], "L": [156, 156, 158, 158, 181, 181, 189, 189, 198, 198, 213, 213, 218, 218, 236, 236, 247, 247, 256, 256, 272, 272, 292, 292, 303, 303, 332, 332, 357, 357, 363, 363, 387, 387, 392, 392]}, "dispersion_cm-1": {"(ζ, 0, 0)": {"ζ = 0": [0, 0, 0, 153, 153, 157, 157, 179, 179, 191, 202, 213, 225, 225, 231, 231, 252, 252, 258, 266, 266, 309, 313, 319, 330, 332, 332, 340, 340, 356, 361, 361, 365, 365, 368, 420], "ζ = 1/4*": [87, 92, 134, 165, 174, 175, 177, 183, 191, 198, 209, 213, 217, 223, 230, 230, 242, 250, 255, 258, 266, 289, 304, 306, 317, 323, 330, 330, 339, 357, 363, 366, 375, 375, 389, 410], "ζ = 1/2": [150, 155, 156, 169, 174, 175, 193, 194, 194, 200, 203, 208, 213, 218, 232, 236, 236, 242, 262, 267, 269, 290, 291, 298, 309, 314, 319, 335, 346, 356, 361, 371, 375, 380, 391, 404]}, "(ζ, ζ, 0)": {"ζ = 0": [0, 0, 0, 153, 153, 157, 157, 179, 179, 191, 202, 213, 225, 225, 231, 231, 252, 252, 258, 266, 266, 309, 313, 319, 330, 332, 332, 340, 340, 356, 361, 361, 365, 365, 368, 420], "ζ = 1/3*": [152, 158, 158, 166, 166, 168, 198, 205, 205, 208, 210, 210, 215, 221, 221, 222, 239, 239, 257, 257, 268, 281, 297, 297, 328, 328, 340, 340, 340, 341, 363, 366, 366, 388, 392, 392], "ζ = 1/2": [150, 155, 156, 169, 174, 175, 193, 194, 194, 200, 203, 208, 213, 218, 232, 236, 236, 242, 262, 267, 269, 290, 291, 298, 309, 314, 319, 335, 346, 356, 361, 371, 375, 380, 391, 404]}, "(0, 0, ζ)": {"ζ = 0": [0, 0, 0, 153, 153, 157, 157, 179, 179, 191, 202, 213, 225, 225, 231, 231, 252, 252, 258, 266, 266, 309, 313, 319, 330, 332, 332, 340, 340, 356, 361, 361, 365, 365, 368, 420], "ζ = 1/4*": [48, 49, 79, 127, 128, 173, 174, 179, 181, 191, 211, 218, 218, 225, 231, 234, 237, 252, 253, 277, 278, 287, 320, 326, 331, 333, 334, 336, 354, 354, 355, 357, 368, 372, 374, 414], "ζ = 1/2": [92, 92, 92, 92, 147, 147, 180, 180, 180, 180, 219, 219, 228, 228, 229, 229, 247, 247, 252, 252, 300, 300, 316, 316, 331, 331, 336, 336, 353, 353, 355, 355, 377, 377, 394, 394]}}, "density_of_states": {"bin_width_cm-1": 25, "percent_of_modes": [0, 0, 0, 1, 2, 3, 7, 13, 11, 12, 10, 7, 6, 8, 11, 9, 1]}, "mean_frequency_cm-1": 262, "mean_frequency_by_element_cm-1": {"Mo": 191, "Al": 276}, "debye_temperature_of_the_mean_frequency_K": 502, "widest_gap_cm-1": 0, "zero_point_energy_meV_per_atom": 48.7, "vibrational_free_energy_meV_per_atom": {"50 K": 49, "100 K": 48, "200 K": 38, "298 K": 19, "600 K": -78, "1000 K": -264}, "vibrational_entropy_J_per_K_mol_atoms": {"50 K": 0.6, "100 K": 4.2, "200 K": 14.1, "298 K": 22.1, "600 K": 38.3, "1000 K": 50.8}, "isochoric_heat_capacity_J_per_K_mol_atoms": {"50 K": 2.0, "100 K": 9.4, "200 K": 18.5, "298 K": 21.7, "600 K": 24.1, "1000 K": 24.6}, "isochoric_specific_heat_at_298_K_J_per_g_K": 0.564, "mean_on_site_force_constant_N_per_m": {"Mo": 221, "Al": 131}, "rms_displacement_along_one_axis_at_298_K_Å": {"Mo": 0.054, "Al": 0.074}, "rms_displacement_along_one_axis_at_0_K_Å": {"Mo": 0.032, "Al": 0.05}, "rms_displacement_by_axis_at_298_K_Å": {"Mo": {"c": 0.053, "perpendicular to c": 0.054}, "Al": {"c": 0.071, "perpendicular to c": 0.076}}}, "ground_state": {"method": "r²SCAN", "program": "dft", "energy_above_hull_meV_per_atom": 0, "magnetic_order": "none"}, "notes_on_the_results": {"notes": ["The zone's boundary is listed only where a wave doubles the cell. The softest mode there has 64% of its kinetic energy on Al and 36% on Mo, and moves the atoms mostly perpendicular to c. Al moves furthest.", "The spectrum has no gap wider than 6 cm⁻¹."]}, "run_times": {"this_property": ["r²SCAN single point (12 atoms, 600 k-points): 6 s on 4 vCPUs (AMD EPYC).", "r²SCAN single point, 33 runs: from 10 s (12 atoms, 600 k-points) to 25 s (24 atoms, 300 k-points) on 16 vCPUs (AMD EPYC), summing to 11 min.", "phonopy, phonon spectrum and thermal properties from given force constants (12 atoms): 2 s on 4 vCPUs (Intel Xeon).", "phonopy, phonon density of states from given force constants (12 atoms): 2 s on 4 vCPUs (Intel Xeon).", "phonopy, phonon dispersion from given force constants (12 atoms): 1 s on 4 vCPUs (Intel Xeon).", "Together these used 2.8 vCPU-hours."]}}